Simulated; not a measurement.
{"material": "amorphous Si₅₆Li₂₉Y₁₅ oxide", "nominal_atomic_percent": {"Li": 11.65, "O": 59.84, "Si": 22.49, "Y": 6.02}, "how_its_cells_were_made": "The learned potential PET-MAD-S 1.6 cooled 6 melts of about 102 atoms (starting temperature 3800 to 4300 K) at 110 to 120 K/ps, with its pressure corrected to DFT's, to 45% of their starting temperature, and then to 300 K in a few ps. VASP, in r²SCAN+rVV10 without spin, then relaxed each glass's atoms and volume at 0 K. Springs kept the hot anions from pairing. So fast a quench leaves more disorder than a real glass has, and the composition may really crystallise or unmix.", "cell": "Number 1 of 6. One cell's values scatter about the glass's.", "atoms_in_the_cell": {"Li": 12, "O": 61, "Si": 23, "Y": 6}, "structure": {"method": "A learned potential's quench, last relaxed in r²SCAN+rVV10 by our DFT code.", "cubic_cell_side_angstrom": 10.859, "positions_angstrom": {"Li": [[3.35, 6.11, 8.05], [1.52, 7.54, 5.5], [1.25, 5.62, 3.46], [3.5, 9.33, 9.78], [8.22, 9.34, 0.96], [6.03, 5.59, 3.64], [2.42, 2.41, 3.63], [1.1, 4.56, 0.17], [1.75, 10.59, 5.14], [5.16, 1.06, 8.26], [2.47, 3.58, 8.95], [10.7, 7.87, 0.06]], "O": [[3.08, 1.3, 0.62], [1.91, 5.31, 8.81], [7.62, 10.6, 10.44], [6.98, 7.34, 8.59], [10.85, 1.23, 6.15], [9.73, 2.27, 8.52], [7.16, 1.59, 8.52], [8.8, 6.01, 5.75], [4.5, 9.88, 0.34], [7.22, 3.33, 6.25], [8.0, 2.45, 10.57], [2.32, 5.14, 1.41], [7.99, 4.36, 8.69], [10.63, 9.21, 4.5], [7.99, 9.66, 3.42], [10.35, 9.13, 1.81], [3.02, 8.9, 4.39], [9.6, 3.34, 2.05], [5.53, 2.58, 4.26], [0.56, 0.4, 0.42], [4.91, 2.1, 6.69], [2.54, 2.15, 7.73], [0.5, 6.05, 5.19], [5.44, 1.36, 10.41], [5.44, 7.26, 10.76], [10.45, 9.91, 8.25], [5.17, 1.01, 2.13], [5.84, 9.24, 4.95], [5.99, 8.43, 2.27], [10.41, 0.68, 2.85], [10.3, 3.91, 6.4], [3.22, 6.61, 6.19], [5.16, 5.57, 8.55], [7.14, 7.19, 4.18], [1.28, 2.69, 10.15], [6.92, 0.79, 5.5], [8.0, 4.85, 3.57], [10.67, 5.88, 10.35], [3.16, 3.92, 5.95], [1.12, 2.39, 1.98], [0.65, 3.06, 4.19], [9.33, 2.21, 4.35], [1.81, 10.1, 2.44], [7.94, 5.2, 1.04], [5.35, 5.36, 5.35], [10.39, 6.19, 7.76], [4.25, 3.49, 2.29], [4.93, 6.01, 2.07], [8.0, 9.64, 6.52], [4.23, 7.98, 8.54], [6.92, 2.99, 2.12], [1.01, 7.83, 9.18], [2.06, 10.28, 8.96], [3.15, 5.35, 3.83], [8.94, 8.14, 10.43], [1.2, 7.61, 2.98], [3.42, 8.03, 1.78], [2.82, 1.34, 5.15], [9.56, 6.99, 3.22], [5.42, 10.21, 7.29], [1.68, 8.95, 6.78]], "Si": [[8.31, 2.79, 8.94], [10.57, 8.24, 3.24], [3.29, 2.32, 6.32], [5.43, 7.07, 9.13], [10.56, 2.38, 2.95], [1.08, 9.21, 8.27], [4.52, 0.55, 0.68], [8.13, 4.05, 2.1], [7.04, 1.19, 10.15], [1.56, 1.76, 0.54], [3.73, 5.32, 5.37], [10.34, 5.53, 6.26], [10.5, 2.64, 5.44], [6.75, 8.71, 3.67], [6.2, 2.27, 5.69], [8.47, 6.26, 4.17], [3.61, 5.01, 2.27], [5.49, 2.5, 2.67], [2.48, 8.67, 2.92], [6.53, 10.19, 6.15], [0.64, 6.22, 9.0], [4.92, 7.55, 1.41], [0.36, 10.53, 1.85]], "Y": [[8.48, 6.07, 10.1], [9.21, 10.82, 4.92], [8.36, 9.33, 8.79], [3.85, 8.73, 6.46], [6.77, 5.24, 7.04], [0.68, 1.21, 8.42]]}}, "density": {"method": "The volume that VASP's r²SCAN+rVV10 gave after the learned potential's quench.", "known_error": "It was 4% from the measured density (root mean square) in 45 oxide glasses and dense films.", "g_per_cm3": 2.9}, "thermal_conductivity": {"method": "Calculated by the harmonic theory of Allen and Feldman, in r²SCAN+rVV10 without spin, by our plane-wave PAW DFT code. That relaxed the cell's atoms again at its volume, to 0.003 eV/Å, and found its force constants by perturbation theory, at 500 eV and Γ. They were interpolated to 4×4×4 wavevectors, with the long-ranged forces of the Born charges. A mode's diffusivity sums its couplings to the others by the heat flux, and we gave that sum's delta function a Gaussian's standard deviation of 1.3 meV, which is four spacings of the lower half of the modes. The modes have Bose–Einstein statistics, and the structure is frozen at every temperature. Anharmonicity, the long free paths of sound waves, any electrons' heat and a film's interfaces are left out.", "known_error": "It usually reads low, and it failed its check on films. For about 55 bulk oxide glasses at room temperature, it gave a median 0.8 of the measured value, and 0.65 to 1.1 for eight in ten. About a quarter of those were measured as diffusivities, which we multiplied by our own heat capacities. For 19 oxide and nitride films the median was 0.8 too, but that range was 0.5 to 1.6, and it predicted the changes between one laboratory's films no better than assuming none. In–Zn and In–Ga–Zn oxides read 0.45 to 0.75, and no oxide of Hf or Zr could be checked. Other temperatures are nearly unchecked, and the cold values can be much lower still, as Si₃N₄'s was at 100 K.", "at_300_k_w_per_m_k": 0.853, "along_x_y_and_z_at_300_k_w_per_m_k": [0.846, 0.909, 0.803], "by_temperature_w_per_m_k": {"100 K": 0.445, "150 K": 0.606, "200 K": 0.717, "250 K": 0.796, "300 K": 0.853, "400 K": 0.93, "500 K": 0.977, "600 K": 1.01}}, "dielectric_response": {"method": "Perturbation theory in r²SCAN+rVV10 by our DFT code, on a shifted 2×2×2 mesh, with the ions' part from the harmonic modes at Γ. One soft mode can dominate that part in a cell.", "known_error": "These weren't themselves checked against measurements. In 356 oxide cells both constants were a median 2% above those of a method in VASP, whose static constant erred by about 25% against measured oxides. That one was 1.6 to 1.8 times too high for five of nine films with much La or Zr, and only 0.4 to 0.6 of the four highest measured constants, those of Nb₂O₅, SrTa₂O₆, LaLuO₃ and a bismuth borate.", "electronic_dielectric_constant": 2.6, "static_dielectric_constant": 7.49, "mean_born_charges_e": {"Li": 1.07, "O": -1.75, "Si": 3.17, "Y": 3.54}}, "run_times": ["r²SCAN+rVV10 relaxation, perturbation theory with a field and Allen–Feldman sums in our DFT code (102 atoms): 403 s on 16 vCPUs (AMD EPYC)."]}